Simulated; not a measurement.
{"formula": "K2AgSb3O9", "space_group": "Pn-3", "property": "point defect", "of": {"defect": "O vacancy", "site": ["O", "12f", 0.612, 0.25, 0.25]}, "method": {"name": "DD-RSH-CAM supercell at one k-point, with the atoms held where r²SCAN left them after a search in PBEsol, and corrected for its size", "program": "VASP 6.6.1, with our DFT code for the band gap and the permittivities, and pydefect 0.10.1 for the correction", "known_error": "Seven anion vacancies' levels were 0.2 eV from measured ones on average."}, "notes": ["Charges from +2 to 0 were calculated, in a supercell of 60 atoms whose images lie 9.5 Å apart. There, at one mean-value k-point, away from Γ, VASP relaxed seven defect structures with PBEsol, and then, with r²SCAN, the best at each charge that the defect held. A relaxation stops, often at its first step in the second functional, once it is predicted to gain under 4 meV more in the first or 8 meV in the second, and that gain is counted. One that runs out of steps may have up to 50 meV left. The size correction (after Kumagai and Oba) uses a static permittivity of 9.4. Of two sites it is on the one that is lowest at a charge of +2, by 0.09 eV in PBEsol. Its other charges were started only there, and on another site its levels may differ.", "The remaining notes are on the crystal's structure and ground state.", "r²SCAN puts Cu's and Ag's filled d levels too high, so such a compound's gap is typically 0.8 to 1.5 eV too narrow, and can close.", "With spin–orbit coupling a gap in r²SCAN is usually too narrow, so it needn't be nearer the real one than the gap without."], "caution": "Some of these results are doubtful; see the notes after them.", "structure": {"origin_choice": 2, "cell": {"a": 9.528}, "sites": [["K", "8e", 0.3976, 0.3976, 0.3976], ["Ag", "4b", 0, 0, 0], ["Sb", "12g", 0.0912, 0.75, 0.25], ["O", "12f", 0.612, 0.25, 0.25], ["O", "24h", 0.0393, 0.0897, 0.7506]], "relaxed_in": "r²SCAN", "starting_structure": "a guess, made by putting other elements into another crystal's structure, and relaxing or resizing it with learned potentials"}, "values": {"host_band_gap_eV": 4.9, "stable_charges": [2, 1, 0], "further_charges_may_be_stable": true, "transition_levels": [{"charges": "+2/+1", "above_valence_band_eV": 3.18, "below_conduction_band_eV": 1.72}, {"charges": "+1/0", "above_valence_band_eV": 3.37, "below_conduction_band_eV": 1.53}]}, "ground_state": {"method": "r²SCAN", "program": "our DFT code", "energy_above_hull_meV_per_atom": 0, "magnetic_order": "none"}, "notes_on_the_results": {"notes": ["VASP then ran DD-RSH-CAM on three of the defect's structures and on the perfect cell, with the atoms held. Those are the states that were stable in r²SCAN or might become so, and the hybrid hasn't tested any other charge. The valence-band top is the perfect cell's highest level, moved by r²SCAN's step from its k-point to the true top, and the gap of 4.9 eV is DD-RSH-CAM's by our DFT code. These values leave out spin–orbit coupling, which narrows the ground state's gap by 0.10 eV. DD-RSH-CAM's share of exact exchange falls from 100% at short range to 29% at long range, which is the inverse of the crystal's electronic permittivity, and is half way between at 0.3 Å.", "As the Fermi level rises through the gap, the defect's charge goes from +2 to +1, then 0. (+2/+1) lies 3.18 eV above the valence-band top and 1.72 eV below the conduction-band bottom. (+1/0) lies 3.37 eV above the valence-band top and 1.53 eV below the conduction-band bottom. No negative state was found to be stable in the gap.", "Counting from the valence-band top, the study from r²SCAN's energies, in HSE06's gap of 2.9 eV, has (+2/+1) at 1.49 eV; (+1/0) at 1.72 eV. That puts (+2/+1) 1.43 eV and (+1/0) 1.20 eV below HSE06's conduction-band bottom.", "At a charge of +2, its 2 nearest Sb (at first 2.00 Å away) move about 0.2 Å outwards. At a charge of +1, with one unpaired electron and 31% of the atoms' spin on one O, its 2 nearest Sb (at first 2.00 Å away) move about 0.1 Å outwards. At a charge of 0, its 2 nearest Sb (at first 2.00 Å away) move by under 0.05 Å on average.", "At a charge of +1, DD-RSH-CAM leaves a force of 1.2 eV/Å, net of any in the perfect cell, on an atom, so that state might gain up to some tenths of an eV by relaxing.", "No run was made at a negative charge, since the search stops where PBEsol shows no level of the defect's own for more electrons, so such a state isn't ruled out.", "The charge +1 is stable by only 0.09 eV, which is within this method's error, so it may not be stable at all. In our tests on nine oxides of Zn, Cd or main-group metals, DD-RSH-CAM's gap was always wider than the measured one, by 0.7 eV on average. So this gap may be too wide, and levels may lie nearer one edge or both than is given.", "The remaining notes are on the crystal's structure and ground state.", "The ground state's band edges weren't searched for again with spin–orbit coupling, so its gap with that may be too wide."]}, "run_times": {"this_property": ["Our DFT code, r²SCAN DFPT permittivity and Born charges with their ground state (60 atoms, 3×3×3 k-mesh, further k-points of its own for the field's response): 2.8 min on 16 vCPUs (Intel Xeon).", "Our DFT code, RPA@r²SCAN dielectric matrix at one q-point with its ground state (60 atoms, 1 k-point, 3,609 empty bands, 100 eV screening cutoff): 4.2 min on 16 vCPUs (Intel Xeon).", "Our DFT code, DD-RSH-CAM single point (60 atoms, 2×2×2 k-mesh): 3.8 min on 32 vCPUs (Intel Xeon).", "Our DFT code, r²SCAN single point (60 atoms, 3×3×3 k-mesh): 11 s on 16 vCPUs (Intel Xeon).", "Our DFT code, HSE06 single point (60 atoms, 2×2×2 k-mesh): 3.0 min on 32 vCPUs (Intel Xeon).", "Our DFT code, r²SCAN single point with band energies (60 atoms, 3×3×3 k-mesh, bands at 4 k-points): 13 s on 16 vCPUs (Intel Xeon).", "Our DFT code, r²SCAN DFPT Γ-point phonons, permittivity and Born charges with their ground state (60 atoms, 3×3×3 k-mesh, further k-points of its own for the field's response): 6.6 min on 16 vCPUs (Intel Xeon).", "pydefect, finite-size charge corrections, 9 runs: 2 to 3 s each on 4 vCPUs, summing to 23 s.", "Its runs, timed or not, include those on the perfect crystal, and the semilocal search for the defect's structures."]}}